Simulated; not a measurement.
{"formula": "Zr2GaC", "space_group": "R-3m", "property": "optical response and colour of a metal", "method": {"name": "r²SCAN", "program": "dft", "known_error": "In our tests on 21 metals, its reflectance near 633 nm missed the measured one by 4 percentage points in the median, but by 19 to 28 in copper, TiN and AuAl₂, and in an earlier test by 38 in VN."}, "notes": ["The spectrum is that of independent particles, without local fields or spin–orbit coupling. The free electrons' damping isn't calculated, but taken as 0.1 eV. The transitions between bands are smeared by 0.1 eV, and their lifetimes, which would smooth peaks and dips, are left out.", "A reflectance is a flat surface's at normal incidence, and the colour is that of its mirror reflection in daylight. They and ε are means over polarisations. The film is free-standing and has that mean ε, and the sunlight is AM1.5G. The sphere is far smaller than the wavelength, and a value for a range is a mean over photon energy.", "The lowest plasmon is taken as the first energy at which ε₁ rises through zero with an ε₂ under 2, or under 5 if that zero is sharp. The strongest peak of energy loss can lie far higher. Over 8 eV ε₁ often grazes zero, so the plasmon can be many eV wide, and another zero could have counted. Its energy hasn't been tested against measurement."], "caution": "The crystal's structure or ground state is in some doubt; see the notes after the results.", "values": {"unscreened_plasma_energy_of_free_electrons_eV": 4.22, "least_unscreened_plasma_energy_over_polarisations_eV": 2.77, "polarisation_of_plasmon_and_onset": "across c", "lowest_plasmon_eV": 16.18, "interband_onset_eV": null, "reflectance_percent": {"450 nm": 48, "550 nm": 47, "633 nm": 50, "650 nm": 50}, "permittivity_at_633_nm": {"ε1": 3.0, "ε2": 18}, "interband_ε2": {"0.5 eV": 14, "0.75 eV": 22, "1 eV": 25, "1.25 eV": 23, "1.5 eV": 23, "2 eV": 18, "3 eV": 13, "5 eV": 11}, "colour_CIELAB": {"L*": 75, "a*": 0, "b*": 0, "C*": 0}, "sunlight_absorbed_by_an_opaque_piece_percent": 48, "daylight_through_a_10_nm_film_percent": 26, "width_of_hyperbolic_range_eV": 0.0, "absorption_of_a_small_sphere_in_water_um2_per_um3": {"400 to 700 nm": 14, "700 to 1350 nm": 5.2}, "mean_interband_ε2_from_800_to_2500_nm": 22}, "structure": {"cell": {"a": 3.332, "c": 21.037}, "sites": [["Zr", "6c", 0, 0, 0.2271], ["Ga", "3a", 0, 0, 0], ["C", "3b", 0, 0, 0.5]], "relaxed_in": "r²SCAN", "starting_structure": "a calculated one from the Alexandria database"}, "ground_state": {"method": "r²SCAN", "program": "dft", "energy_above_hull_meV_per_atom": 49, "magnetic_order": "none"}, "notes_on_the_results": {"notes": ["The DFT code found the electrons' ground state again for the spectrum, with its own PAW datasets, at the structure that an earlier build had relaxed. The spectrum's ε₁ includes, at each photon energy, the part from the empty bands above those that are summed, and from the atoms' cores where their datasets allow that.", "The free electrons' plasma energy is 4.22 eV (4.8 across c and 2.8 along c). The plasmon is given for light polarised across c, where the crystal conducts best. That polarisation's ε₁ first rises through zero at 0.88 eV, but with an ε₂ of 27 that is too damped to count as a plasmon. The lowest zero that is sharp, or has little loss, is the plasmon at 16.18 eV.", "Up to 8 eV, the mean ε₂ of the transitions between bands has local peaks of 25 at 1.0 eV and 8.4 at 6.4 eV. For light polarised across c, the ε₂ of the transitions between bands is already over 1 at 0.3 eV, the lowest energy that is looked at, so no onset is given. A clear window, in which it stays under 1 just above the plasmon, is looked for only where the plasmon lies under 5 eV.", "At 633 nm, depending on the polarisation, it reflects 51% across c and 47% along c, a contrast of 4 points.", "The absorption of a small sphere of it in water has no strong, clear peak between 0.5 and 5 eV, but rises to 48 μm² per μm³ by 5 eV. The sphere's plasmon needs ε₁ near −3.5 and a small ε₂.", "From 3.34 eV to 4.97 eV, ε₁ is negative for one polarisation and positive for another, and that is the widest of several such stretches. But to count as hyperbolic it has to be larger in size than ε₂ in both, and no such range is 0.05 eV wide. Within that stretch it comes nearest at 3.76 eV, where ε is −2.3 + 12i across c and 2.6 + 13i along c.", "ε₁ only grazes zero at the plasmon of 16.18 eV, so a small change in ε₁ would remove that crossing. At energies just above the plasmon it stays under 0.02, and it turns negative again at 16.39 eV. Its widest positive stretch after that is from 17.28 eV to the spectrum's end, at 24.00 eV.", "The remaining notes are on the crystal's structure and ground state.", "Another structure of this formula, one built by analogy in space group P6_3/mmc, lies 11 meV per atom below the crystal."]}, "run_times": {"this_property": ["r²SCAN single point with independent-particle optics (4 atoms, 968 k-points, 31 empty bands, k·p interpolation between the k-points): 12 s on 16 vCPUs (Intel Xeon)."]}}